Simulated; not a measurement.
{"formula": "Ag2AuGeTe4", "space_group": "I-42m", "property": "orbital make-up of the electronic states", "method": {"name": "r²SCAN+rVV10, with Löwdin's projections of the states", "program": "our DFT code", "known_error": "In our tests on 61 crystals, our DFT code and VASP agreed within 0.05 eV on a centre and 1 point on a share nine times in ten, but another choice of orbitals often changes a share by 10 to 60% of itself, and typically moves a centre by 0.1 eV, or by 0.3 for an early metal's d and 0.7 for a metal's p."}, "notes": ["Our DFT code projects the states on free atoms' orbitals, made orthogonal by Löwdin's method, and our own script averages over energy, so counts and shares are approximate.", "A shell's centre is the mean energy of the middle 80% of its filled states, over all its element's atoms, and its marks are the means around their 10% and 90% points. Its count includes its share of the bonds, so a formally empty shell has one too.", "Energies are from the Fermi level, and states are counted down to −12 eV, or −17 for Ge 4s, Ge 4p, Te 5s and Te 5p. A shell may have gaps between its marks, so its centre is a mean and needn't be a level. Weight in a distant band can pull a mark far out, and the centre too.", "Densities of states are of both spins, and are converged to about 5%, except beside narrow peaks and in dips. Those at the Fermi level are averaged over about 0.1 eV, so beside a steep edge they take in its tail.", "The rest of the states lies in shells that aren't named, such as most elements' outer s, or in no orbital, as between the atoms. Most metals' empty p shells aren't projected on, so their neighbours' counts and shares take in part of that weight.", "These states are calculated without spin–orbit coupling, which would split Au 5d and Te 5p."], "structure": {"cell": {"a": 6.148, "c": 12.776}, "sites": [["Ag", "4d", 0, 0.5, 0.25], ["Au", "2a", 0, 0, 0], ["Ge", "2b", 0, 0, 0.5], ["Te", "8i", 0.2444, 0.2444, 0.3793]], "relaxed_in": "r²SCAN+rVV10", "starting_structure": "a calculated one from the Alexandria database"}, "values": {"filled_shells": {"Ag 4d": {"electrons_per_atom": 9.8, "centre_eV": -4.27, "lower_mark_eV": -5.0, "upper_mark_eV": -2.6}, "Au 5d": {"electrons_per_atom": 9.7, "centre_eV": -4.01, "lower_mark_eV": -5.0, "upper_mark_eV": -1.8}, "Ge 4s": {"electrons_per_atom": 1.5, "centre_eV": -9.42, "lower_mark_eV": -12.7, "upper_mark_eV": -5.4}, "Ge 4p": {"electrons_per_atom": 2.4, "centre_eV": null, "lower_mark_eV": null, "upper_mark_eV": -1.8}, "Te 5s": {"electrons_per_atom": 1.8, "centre_eV": -11.45, "lower_mark_eV": -12.6, "upper_mark_eV": -6.4}, "Te 5p": {"electrons_per_atom": 4.4, "centre_eV": -2.89, "lower_mark_eV": -5.4, "upper_mark_eV": -0.5}}, "states_at_the_fermi_level_per_eV_per_atom": 0.48, "mean_states_per_eV_per_atom_in_ranges_from_the_fermi_level": {"−1.5 to 0 eV": 0.65, "−0.3 to 0 eV": 0.6, "0 to 0.3 eV": 0.35, "0 to 1.5 eV": 0.22}, "shares_at_the_fermi_level_percent": {"Te 5p": 75, "Ag 4d": 11, "Au 5d": 8, "Ge 4p": 1, "Te 5s": 1, "the rest": 4}, "states_at_the_fermi_level_per_eV_per_atom_of_its_element": {"Ag 4d": 0.21, "Au 5d": 0.32, "Ge 4s": 0.016, "Ge 4p": 0.052, "Te 5s": 0.005, "Te 5p": 0.72}}, "ground_state": {"method": "r²SCAN+rVV10", "program": "our DFT code", "energy_above_hull_meV_per_atom": 57, "magnetic_order": "none"}, "notes_on_the_results": {"notes": ["Part of Ge 4p lies far down, among the s bands, which pull its lower mark down to −11.6 eV, and can pull its centre too, which comes out at −4.68 eV, so neither is given as a value.", "Within 1.5 eV of the Fermi level the density of states, per eV and atom and averaged over about 0.1 eV, is highest (0.90) at −1.00 eV. It stays above half of that from −1.48 to +0.08 eV. Within 1.5 eV of the Fermi level it is lowest (0.016) at +0.60 eV."]}, "run_times": {"this_property": ["Our DFT code, r²SCAN+rVV10 single point with density of states (8 atoms, 7×7×7 k-mesh, 12×12×12 k-mesh for the density of states): 35 s on 16 vCPUs (AMD EPYC)."]}}